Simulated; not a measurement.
{"film": "amorphous In–Ga–Zn oxide (In:Ga:Zn = 1:1:4)", "defect": "one added H", "method": "Plane-wave PAW DFT in VASP 6.6.1, with the potentials In_d, Ga_d_GW, Zn, O and H, at 450 eV, in a periodic amorphous cell of about 72 metal atoms, made self-consistent at the one k-point (¼, ¼, ¼). Each run begins with a rough one in PBEsol, which in a charged cell gives a BRMIX warning, as it starts from neutral atoms. Every run is a single point at a structure that r²SCAN relaxed in our DFT code, in a cell that a learned potential had quenched. A defect's structure is a minimum from a search about one site. It needn't be the lowest there, nor its charge the stable one. The cell has one defect for about 100 O, and a uniform background cancels any charge. Its O are matched to the perfect film's by the least movement, which also names any vacant site, and a distance from the defect is from the nearest of that site and its H. r²SCAN and LAK are meta-GGAs, and HSE06 is a screened hybrid. A shift is a core electron's binding energy, as XPS sees it, less its element's mean in the perfect cell. An initial-state shift has no hole, and is that of the depth of r²SCAN's 1s level, for the metals too. A shift with the hole comes from the cost in total energy of taking an electron from one atom's O 1s, In 3d, Ga 2p or Zn 2p shell and out of the cell, while the valence electrons relax, without spin, and the atoms and the other core electrons are held. That cost less the 1s level's depth is set against its mean over eight O, or two atoms of that metal, drawn at random from the perfect cell, and the difference is added to the initial-state shift. A defect's cell is aligned with the perfect one on the levels of the half of the atoms that lie furthest from the defect. The atoms described are any hydroxyl's O, the nearest metal to any H on metal and, where electrons are trapped, the nearby metal or pair of metals whose spheres gain most s electrons in r²SCAN. Beside an H, those must also match the metals that hold the electrons in our DFT code. If that leaves no O or no metal, the most changed one is added, which is that within 4 Å whose 1s level the defect moves most, up or down. In, Ga and Zn count as bonded to O within 2.65, 2.35 and 2.5 Å, and to H within 2.45, 2.2 and 2.25, and H to O within 1.3.", "film's_making": "The film is modelled by 6 cubic, periodic and stoichiometric cells of 156 atoms, with no surface and no hydrogen of their own. A learned potential cooled each from a melt, at 10 K/ps from 1,900 to 700 K, at no pressure. 2 more of this film's cells were dropped for beginning to crystallise. r²SCAN relaxed the cells to zero pressure, though a cube keeps a shear stress of about 1 GPa, and aged them: it put a vacancy (neutral, and +2) or a proton at each O, or a hydride beside each metal atom, relaxed, undid that and relaxed again, and kept any form that was over 0.04 eV lower with no O–O or metal–metal bond. A wider search can still find lower ones. A sputtered or ALD film isn't made so, and its structure may differ.", "known_errors": "An initial-state shift can have the wrong sign beside a defect: in our first 450 or so defects, r²SCAN's hole added 0.4 to 1.0 eV at a hydroxyl, and took 0.3 to 1.0 eV from a metal with trapped electrons, 0.2 ± 0.1 from a hydride's metal and 0.1 ± 0.2 from an O beside a vacancy. Beside a charged defect that was alone, with no free carriers, the shifts would be roughly 0.2 eV higher for each positive charge and lower for each negative one, which can be 100% of them, and that isn't added. The few drawn atoms leave the zero of the shifts with a hole unsure by about 0.04 eV, or 8% of a shift of 0.5 eV. In five defects' cells, a cutoff of 600 eV or four k-points moved r²SCAN's shifts by at most 0.01 eV, or 2% of their mean size. Between gases, such shifts were within about 5% of those of PySCF with all electrons, though each metal had only two or three gases. No larger cell was tried, and no second code has repeated a film.", "lab_check": "Against hydroxyls' measured O 1s shifts in eight crystalline hydroxides and oxyhydroxides, r²SCAN's were 14% (0.16 eV) off on average, mostly too small, which passes our bar of 25%. LAK's and HSE06's were 12% off. In amorphous InGaZnO₄, ZnGa₂O₄ and ZnAl₂O₄, seven separations of O 1s from a metal's line, less the same in that metal's own oxide, were 92% (0.23 eV) off in r²SCAN, which misses that bar, though the sources themselves scatter by 0.1 to 0.3 eV. The shifts of metal–metal bonds in GaSe and InSe had the right sign and were 33% too small, but are too few for a test. No shift at a vacancy or a hydride was checked.", "series": "XPS shifts: added H atoms in amorphous In–Ga–Zn oxide (In:Ga:Zn = 1:1:4)", "cell": {"name": "cell 1, site 83", "atoms_with_no_defect": "In12 Ga12 Zn48 O84", "side_Å": 12.49, "film's_density_g/cm³": 5.7}, "charge": "−1", "hydrogen_is": "H on metal", "atoms_within_4_Å_of_the_defect_or_described_below,_by_their_numbers_in_this_cell,_xyz_in_Å": "H 156: 0.00 0.00 0.00; Ga 23: -1.36 -0.42 -0.56; Ga 21: 1.04 -1.18 1.70; O 111: 1.39 0.59 1.94; Zn 35: 0.08 1.90 1.56; O 83: 1.43 -2.03 0.07; O 117: -0.83 2.33 -0.26; O 125: -0.71 -1.65 2.15; O 130: -1.47 -2.26 -0.77; O 85: -1.72 0.16 -2.29; O 77: -2.81 -0.02 0.56; O 128: 1.78 -0.12 -2.29; Zn 54: -0.86 1.91 -2.18; Ga 17: 2.64 -1.23 -1.08; Zn 43: -2.20 -0.26 2.52; O 82: -1.73 1.77 2.40; Zn 40: 0.28 -3.44 -0.53; Zn 71: 3.01 1.44 1.10; In 3: -2.73 2.24 0.55; O 84: 3.61 -0.06 -0.04; Zn 53: 0.52 -0.76 -3.64; Zn 57: 0.69 3.68 -0.46; O 88: 0.79 2.86 -2.35; O 118: 2.57 2.80 -0.42; In 0: 2.71 1.76 -2.24; Zn 65: -2.06 -3.16 1.11", "about_this_form": ["This form came from a search for H on metal, which usually isn't the lowest at this charge: in r²SCAN a hydroxyl beside a metal–metal bond is often lower."], "atoms": [{"line": "O 1s of atom 117", "is": "the most changed O within 4 Å", "neighbours_(and_how_many_O_each_metal_has)": "Zn at 1.96 Å (4 O), Zn at 2.04 Å (5 O), In at 2.07 Å (5 O), Zn at 2.08 Å (4 O)", "from_the_defect_Å": 2.49, "in_the_perfect_film": "Ga at 1.90 Å (4 O), Zn at 2.04 Å (4 O), Zn at 2.08 Å (4 O), In at 2.17 Å (5 O)", "moved_from_there_Å": 0.92, "initial-state_shift_in_r²SCAN_eV": -0.63, "of_which_the_change_from_the_perfect_film_eV": -0.94, "shift_with_the_hole_eV": {"r²SCAN": -0.65, "LAK": -0.68, "HSE06": -0.66}}, {"line": "Ga 2p of atom 23", "is": "the nearest metal to an H on metal", "neighbours": "O at 1.86, 1.86 and 1.87 Å; H at 1.53 Å; nearest metal Zn at 2.88 Å", "from_the_defect_Å": 1.53, "in_the_perfect_film": "O at 1.84, 1.84, 1.84 and 1.90 Å; nearest metal Zn at 2.77 Å", "moved_from_there_Å": 0.3, "initial-state_shift_in_r²SCAN_eV": -0.23, "of_which_the_change_from_the_perfect_film_eV": -0.57, "shift_with_the_hole_eV": {"r²SCAN": -0.35, "LAK": -0.36, "HSE06": -0.4}}], "other_atoms_within_4_Å": {"columns": "the atom (and its neighbours), its distance from the defect in Å, its initial-state shift in r²SCAN, and the change in that from the perfect film, in eV", "rows": ["Ga 21 (4 O) 2.31 -0.17 0.00", "O 111 (GaZn2) 2.46 -0.34 0.00", "Zn 35 (4 O) 2.46 -0.12 -0.07", "O 83 (Ga2Zn) 2.48 -0.09 -0.10", "O 125 (GaZn3) 2.81 0.11 -0.18", "O 130 (Ga2Zn2) 2.81 0.15 -0.30", "O 85 (GaZn2) 2.87 -0.32 -0.03", "O 77 (InGaZn2) 2.87 0.00 -0.10", "O 128 (InGaZn) 2.91 -0.05 -0.02", "Zn 54 (4 O) 3.02 -0.25 -0.42", "Ga 17 (4 O) 3.11 -0.24 0.03", "Zn 43 (5 O) 3.36 -0.23 -0.10", "O 82 (InGaZn2) 3.45 -0.16 -0.19", "Zn 40 (4 O) 3.49 0.13 0.06", "Zn 71 (5 O) 3.52 -0.60 -0.03", "In 3 (5 O) 3.57 -0.27 -0.44", "O 84 (GaZn3) 3.62 -0.11 -0.02", "Zn 53 (4 O) 3.75 -0.13 0.08", "Zn 57 (5 O, was 4 O) 3.77 -0.50 -0.43", "O 88 (InZn3) 3.79 -0.56 -0.40", "O 118 (InGaZn2) 3.83 -0.01 -0.12", "In 0 (5 O) 3.93 0.10 -0.04", "Zn 65 (5 O) 3.94 0.13 0.03"]}, "initial-state_shifts_in_r²SCAN_of_the_cell's_84_O": {"mean_change_from_the_perfect_film_of_the_12_within_4_Å_eV": -0.2, "greatest_eV": {"here": 0.74, "at_the_same_sites_in_the_perfect_film": 0.8}, "number_over_+0.8_eV": {"here": 0, "at_the_same_sites_in_the_perfect_film": 1}}, "rough_addition_to_the_shifts_beside_the_defect_if_it_were_alone,_with_no_background_or_free_carriers,_as_a_point_charge_in_the_film's_calculated_static_permittivity_eV": -0.22, "mean_seconds_for_one_hole_on_16_vCPUs,_with_the_last_two_starting_from_r²SCAN's_orbitals": {"the start in PBEsol": 254, "r²SCAN": 373, "LAK": 451, "HSE06": 2550}, "run_times": ["r²SCAN ground state, with core levels and field gradients, in VASP, 2 runs (156 to 157 atoms): 553 to 739 s each on 16 vCPUs (AMD EPYC).", "single points with a core hole in r²SCAN, then LAK, then HSE06, in VASP, 2 runs (157 atoms): 3,264 to 3,995 s each on 16 vCPUs (AMD EPYC).", "LAK ground state, with core levels and field gradients, in VASP (157 atoms): 658 s on 16 vCPUs (Intel Xeon).", "HSE06 ground state, with core levels and field gradients, in VASP (157 atoms): 2,900 s on 16 vCPUs (Intel Xeon)."]}